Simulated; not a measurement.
{"formula": "Al4Sb3As", "space_group": "P-43m", "property": "a dopant's or impurity's charge states, levels and formation energy", "of": {"defect": "Cd on Al's site"}, "series": ["Guests on Al's site in Al4Sb3As (P-43m)", "Cd on Al's site in different crystals"], "results": {"r²SCAN+rVV10": {"method": {"name": "r²SCAN+rVV10 supercell at one k-point, searched from several starting structures in PBEsol, corrected for its size, and set against HSE06's band edges", "program": "VASP 6.6.1 for the supercells and the alignment of the band edges, and our DFT code for the host's permittivities, gap in HSE06 and competing phases, with our own scripts for the search, the relaxations and the size correction", "known_error": "As it's run here, 23 levels of single acceptors were 0.20 eV from measured ones on average, or 48% of their mean depth, and mostly too deep. It gave no value for 1 more, which may be the harder ones. The tests of the method as it's run here weren't blind: the calculation, and our rules for which values count, were refined after results on those cases had been seen, though nothing was fitted to them. With earlier builds and no larger supercell, a blind test missed our pass mark on 15 acceptors, whose depths were 0.20 eV from measured ones on average (75% of the mean depth), and mostly too large. Localised holes have come out as much as 0.8 eV too deep, which for Zn in Ga₂O₃ was 108% of the measured depth. Formation energies were checked only for 8 interstitial 3d metals in Si, and were 0.43 eV (16%) from measured ones on average, and mostly too low.", "formation_energies": "They are VASP's, all raised by 0.02 eV, which is our DFT code's difference from it on single points at a charge of −1, each with its own elements. That is because VASP's PAW files here are lighter."}, "values": {"host_band_gap_in_HSE06_eV": 1.42, "stable_charges": [0, -1], "further_charges_may_be_stable": true, "transition_levels": [{"charges": "0/-1", "above_valence_band_eV": null, "below_conduction_band_eV": null}], "formation_energy_with_fermi_level_at_valence_band_top_eV": {"+1": 1.71, "0": null, "-1": 1.18}, "formation_energy_with_fermi_level_in_mid_gap_eV": 0.47, "growth_for_these_energies": {"favours_the_defect": "most", "chemical_potentials_from_elements_at_0_K_eV": {"Cd": 0.0, "Al": -0.32}, "in_equilibrium_with": ["the phases into which the crystal would decompose, in its place", "solid CdSb from the Materials Project", "solid AlSb from the Materials Project"]}, "unpaired_electrons": {"0": 1, "-1": 0}}, "bader_charges": {"method": "Bader's partition of r²SCAN+rVV10's density in our DFT code, on VASP's structures and spins, in units of e. They are usually much smaller than formal charges.", "by_the_cell's_charge": {"−1": {"guest": 0.36, "atom_that_it_replaces": 1.91, "nearest_neighbours": [{"element": "Sb", "count": 3, "mean_charge": -1.62, "in_the_perfect_crystal": -1.87}, {"element": "As", "count": 1, "mean_charge": -1.81, "in_the_perfect_crystal": -2.03}]}}}, "second_code": {"method": "Our DFT code repeated the stable states in r²SCAN+rVV10 as single points on VASP's structures and spins, with its own PAW files and its own energies of the elements. It then searched each for a lower electronic state, with the spin free and the atoms held. The structures, the band edges, any change in a larger supercell and any hydrogen-like estimate are taken from the first calculation, so those aren't checked. For a localised carrier only the closed shell at its structure was repeated, since its energy is taken from that.", "formation_energy_from_the_elements_in_mid_gap": {"VASP_eV": 0.76, "dft_eV": 0.78, "difference_as_percent": 2.6}, "search_by_charge": {"−1": "It found no state more than 0.05 eV lower."}}}, "HSE06": {"method": {"name": "HSE06 supercell at one k-point, with the atoms relaxed from where r²SCAN+rVV10 left them after a search in PBEsol, and corrected for its size", "program": "Our DFT code, after the semilocal runs in VASP 6.6.1, with our own scripts for the search, the relaxations and the size correction", "known_error": "As it's run here, 22 levels of single acceptors were 0.12 eV from measured ones on average, or 29% of their mean depth. It gave no value for 2 more, which may be the harder ones. The tests of the method as it's run here weren't blind: the calculation, and our rules for which values count, were refined after results on those cases had been seen, though nothing was fitted to them. It usually binds a localised hole less deeply than the study in r²SCAN does."}, "values": {"host_band_gap_eV": 1.42, "stable_charges": [0, -1], "further_charges_may_be_stable": true, "transition_levels": [{"charges": "0/-1", "rests_on": "a hydrogen-like model with r²SCAN's band mass", "above_valence_band_eV": 0.06, "below_conduction_band_eV": 1.37, "kind": "shallow acceptor"}]}}, "DD-RSH-CAM": {"method": {"name": "DD-RSH-CAM supercell at one k-point, with the atoms relaxed from where r²SCAN+rVV10 left them after a search in PBEsol, and corrected for its size", "program": "Our DFT code, after the semilocal runs in VASP 6.6.1, with our own scripts for the search, the relaxations and the size correction", "known_error": "As it's run here, 20 levels of single acceptors were 0.53 eV from measured ones on average, or 122% of their mean depth, and mostly too deep. We count that as a miss. It gave no value for 4 more, which may be the harder ones. The tests of the method as it's run here weren't blind: the calculation, and our rules for which values count, were refined after results on those cases had been seen, though nothing was fitted to them. Localised holes have come out over 1 eV too deep, which for Li in MgO is over 150% of the measured depth."}, "values": {"host_band_gap_eV": 1.47, "stable_charges": [0, -1], "further_charges_may_be_stable": true, "transition_levels": [{"charges": "0/-1", "above_valence_band_eV": 0.11, "below_conduction_band_eV": 1.36}]}}}, "agreement": "The functionals r²SCAN+rVV10, HSE06 and DD-RSH-CAM agree that this defect can turn negative (an acceptor level), and that it is stable at a charge of 0 and −1. A level counts here however deep it is, and needn't dope the crystal. Further charges may be stable in each. The one level that can be compared is (0/−1): HSE06 and DD-RSH-CAM put it 4% and 7% of the way up their gaps, and differ by 3% of the gap. In HSE06 it is taken as shallow, with a hydrogen-like model's depth. Levels that aren't settled in r²SCAN+rVV10 are left out of this comparison, and may differ more. These results aren't independent: the hybrids start from r²SCAN+rVV10's structures and spins, or from each other's, and try no other charge, and r²SCAN+rVV10 takes HSE06's band edges.", "formation_energy_from_the_elements_in_mid_gap": {"about": "The guest comes from its element at 0 K, and any atom that it replaces returns to its own, so no compound limits their chemical potentials. The Fermi level is in the middle of HSE06's gap, and each method has its own lowest charge there. The elements have r²SCAN's structures and magnetic orders in each method, but for weak moments and moves worth under 0.05 eV, and any change that r²SCAN found in a larger supercell is added in each. Unless it's noted otherwise, the r²SCAN and rev-vdW-DF2 values are VASP's, shifted by our DFT code's difference from it on single points in r²SCAN. The HSE06 value comes from the same code and supercells as its levels, with no dispersion forces. The rev-vdW-DF2 value comes from single points in VASP on r²SCAN's structures and spins, at each charge within 0.5 eV of the lowest in r²SCAN. HSE06's and rev-vdW-DF2's formation energies haven't been checked against measurements.", "r²SCAN+rVV10": {"program": "VASP, shifted towards our DFT code", "charge": -1, "energy_eV": 0.78}, "HSE06": {"program": "our DFT code", "charge": -1, "energy_eV": 0.77, "by_charge_with_fermi_level_at_valence_band_top_eV": {"−1": 1.48}}, "rev-vdW-DF2": {"program": "VASP, shifted towards our DFT code", "charge": -1, "energy_eV": 0.84}, "agreement": {"on_the_sign": "they agree", "spread_eV": 0.07, "spread_as_percent_of_the_mean_size": 9}}, "explaining_quantities": {"about": "These are for the first supercell, and the charges that came out stable, except those whose energy is only an estimate. Each functional relaxes from the last one's structure, and stops once it's predicted to gain under 8 meV more (16 in r²SCAN, after its first step), so distances may be a few hundredths of an Å off its own minimum, or still the last one's. One k-point can split bonds that should be equal, by as much as 6% for a soft centre in a narrow gap, and so a splitting of that size doesn't show a real distortion. A guest's move off its site may be false too. Orbitals are Kohn–Sham ones at the supercell's one k-point, which misses the band edges, and count from that functional's own valence-band top with no correction for the cell's charge, so they aren't transition levels. The nearest atoms needn't all be bonded.", "host_band_edges_on_r²SCAN+rVV10's_structure_with_the_mean_potentials_aligned": {"r²SCAN+rVV10": {"valence_band_top_eV": 0.0, "conduction_band_bottom_eV": 1.13}, "HSE06": {"valence_band_top_eV": -0.26, "conduction_band_bottom_eV": 1.17}}, "host_static_permittivity_in_r²SCAN_principal_values": [11.3, 11.3, 11.3], "r²SCAN+rVV10": {"moments_and_shares": "within VASP's atomic spheres", "nearest_atoms_of_the_replaced_atom_Å": {"As": [2.51], "Sb": [2.65, 2.65, 2.65]}, "by_charge": {"0": {"is_settled": false, "nearest_atoms_Å": {"As": [2.6], "Sb": [2.75, 2.77, 2.9]}, "guest_off_its_site_Å": 0.14, "largest_move_of_a_host_atom_Å": 0.21, "percent_of_the_trapped_carrier_on_the_guest": 10}, "-1": {"no_atom_moved_in_this_functional": true, "nearest_atoms_Å": {"As": [2.62], "Sb": [2.74, 2.74, 2.74]}, "guest_off_its_site_Å": 0.02, "largest_move_of_a_host_atom_Å": 0.13, "the_cell's_moment_μB": 0, "highest_filled_orbital": {"eV": -0.23, "percent_on_the_guest": 10}, "lowest_empty_orbital": {"eV": 1.7, "percent_on_the_guest": 1}}}}, "HSE06": {"moments_and_shares": "Hirshfeld's and Voronoi's, in our DFT code", "nearest_atoms_of_the_replaced_atom_Å": {"As": [2.51], "Sb": [2.65, 2.65, 2.65]}, "by_charge": {"-1": {"nearest_atoms_Å": {"As": [2.64], "Sb": [2.76, 2.76, 2.77]}, "guest_off_its_site_Å": 0.02, "largest_move_of_a_host_atom_Å": 0.15, "the_cell's_moment_μB": 0, "highest_filled_orbital": {"eV": -0.25, "percent_on_the_guest": 9}, "lowest_empty_orbital": {"eV": 2.04, "percent_on_the_guest": 1}}}}, "DD-RSH-CAM": {"moments_and_shares": "Hirshfeld's and Voronoi's, in our DFT code", "nearest_atoms_of_the_replaced_atom_Å": {"As": [2.51], "Sb": [2.65, 2.65, 2.65]}, "by_charge": {"0": {"nearest_atoms_Å": {"As": [2.62], "Sb": [2.76, 2.78, 2.94]}, "guest_off_its_site_Å": 0.13, "largest_move_of_a_host_atom_Å": 0.22, "the_cell's_moment_μB": 1, "moment_on_the_guest_μB": 0.09, "highest_filled_orbital": {"eV": -0.39, "percent_on_the_guest": 7}, "lowest_empty_orbital": {"eV": 0.32, "percent_on_the_guest": 10}}, "-1": {"nearest_atoms_Å": {"As": [2.65], "Sb": [2.78, 2.78, 2.78]}, "guest_off_its_site_Å": 0.03, "largest_move_of_a_host_atom_Å": 0.17, "the_cell's_moment_μB": 0, "highest_filled_orbital": {"eV": -0.24, "percent_on_the_guest": 9}, "lowest_empty_orbital": {"eV": 2.08, "percent_on_the_guest": 1}}}}}, "structure": {"host": {"relaxed_in": "r²SCAN+rVV10", "relaxed_by": "our DFT code", "cell": {"a": 6.035}, "sites": [["Al", "4e", 0.2401, 0.2401, 0.2401], ["Sb", "3c", 0, 0.5, 0.5], ["As", "1a", 0, 0, 0]], "starting_structure": "an ordered model of a disordered alloy, made by putting other elements into a structure from the Materials Project or the Crystallography Open Database and relaxing it with the learned potential PET-OMat"}, "defect_in_r²SCAN+rVV10": {"supercell_vectors_Å": [[-6.035, -6.035, 6.035], [-6.035, 6.035, 6.035], [-6.035, 0.0, -12.07]], "the_16_nearest_atoms_from_the_guest_by_charge_Å": {"0, not settled": [["As", -1.58, -1.47, -1.46], ["Sb", 1.61, 1.74, -1.38], ["Sb", 1.59, -1.38, 1.81], ["Sb", -1.48, 1.74, 1.78], ["Al", -0.03, -2.84, -2.82], ["Al", -2.93, 0.06, -2.84], ["Al", -2.93, -2.85, 0.07], ["Al", 3.11, -2.78, 0.13], ["Al", 3.15, 0.13, -2.79], ["Al", 0.02, 3.25, -2.82], ["Al", -2.87, 3.23, 0.07], ["Al", -0.02, -2.83, 3.28], ["Al", -2.91, 0.06, 3.26], ["Al", 3.15, 3.24, 0.11], ["Al", 3.16, 0.1, 3.3], ["Al", 0.0, 3.29, 3.31]], "-1": [["As", -1.51, -1.52, -1.52], ["Sb", -1.46, 1.64, 1.63], ["Sb", 1.63, 1.64, -1.47], ["Sb", 1.63, -1.48, 1.63], ["Al", -2.89, -0.02, -2.9], ["Al", -2.89, -2.91, -0.03], ["Al", -0.01, -2.91, -2.9], ["Al", -2.88, 0.04, 3.14], ["Al", 3.16, 0.05, -2.88], ["Al", 3.16, -2.89, 0.03], ["Al", -2.88, 3.17, 0.04], ["Al", 0.04, -2.9, 3.16], ["Al", 0.05, 3.17, -2.9], ["Al", 3.17, -0.02, 3.17], ["Al", 3.17, 3.17, -0.02], ["Al", -0.01, 3.18, 3.18]]}}}, "notes": {"on all the methods": ["Charges from +1 to −1 were calculated, in a supercell of 48 atoms whose images lie 10.5 Å apart. There, at one mean-value k-point, away from Γ, VASP relaxed 19 defect structures with PBEsol, and then, with r²SCAN+rVV10, the best at each charge that the defect held. A relaxation stops, often at its first step in the second functional, once it is predicted to gain under 4 meV more in the first or 8 meV in the second (16 after its first step), and that gain is counted. One that runs out of steps may have up to 50 meV left. The size correction (after Kumagai and Oba) uses a static permittivity of 11.3. Of the structures in PBEsol, 8 began from random distortions, at charges of 0 and −1. Where PBEsol left other forms near the best there, the lowest few were relaxed in r²SCAN+rVV10 too. That stage found no clearly lower state that is counted.", "Only the nearest neighbours are listed, so longer bonds may be left out.", "Every value leaves out spin–orbit coupling, which in r²SCAN+rVV10 narrows the host's gap by 0.18 eV (16%).", "The host was relaxed with its symmetry kept. On a coarser k-mesh that both codes took, VASP's gap with the supercell's PAW files differs from our DFT code's in HSE06 by +0.018 eV (+1.3%), and in DD-RSH-CAM by +0.088 eV (+6.0%). The conduction-band bottom is set by our DFT code's gap, so depths below it from VASP's cells would change by as much against VASP's own.", "DD-RSH-CAM's share of exact exchange comes from the electronic permittivity in r²SCAN, and wasn't made self-consistent. Fitted to the screening in the random-phase approximation on r²SCAN's bands, its inverse range is 1.16 Å⁻¹.", "The search can still miss a lower structure. In 91 settled defects of a random sample, twelve further random starting structures at each charge that they held lowered the least energy at some Fermi level by over 0.1 eV in 11, in r²SCAN's first supercell. The median of those falls was 0.4 eV (17% of the gap), and the largest 1.9 eV. Counting unstable charges too, 27 of 424 states fell by over 0.1 eV. This record's values include no such further random structures.", "These energies are the first supercell's alone, at one k-point. ", "To scale any error here, 0.1 eV is 7% of this crystal's gap in HSE06. The tests and other runs of ours that the methods' notes cite mostly used earlier builds of the programs."], "on r²SCAN+rVV10": ["Aligned by the mean electrostatic potential, HSE06's valence-band top lies 0.26 eV below r²SCAN+rVV10's, and its conduction-band bottom 0.04 eV above r²SCAN+rVV10's, whose gap is 1.13 eV with the supercell's settings. Unless it is said below, a deep level stays put while those edges move, so its depth changes by that edge's shift.", "With r²SCAN+rVV10, VASP also ran the states that are stable or nearly so in a larger supercell, of 96 atoms whose images lie 14.8 Å apart, but at a charge of 0, a carrier that was held in the first cell didn't stay localised there by our test, which can be too strict. So they all keep the first cell's energies, of which that state's is less sure than usual. In the larger cell the trapped hole spread out. So it isn't settled that the hole traps itself, and its trapped structure may come from the first cell's small size.", "It isn't known whether the defect can turn positive.", "At a charge of −1, it has 1 As at 2.62 Å and 3 Sb at 2.74 Å, where Al had 1 As at 2.51 Å and 3 Sb at 2.65 Å. At a charge of 0 the defect has the localised hole. 27% of its orbital is on one Sb, with 26% in all on two more Sb and 10% on one Cd, up to 4.4 Å away. The first Sb's 3 bonds to Al, of 2.62 Å, lengthen by 0.03 Å, and its bond to Cd, of 2.74 Å, lengthens by 0.16 Å.", "These energies put the crystal 26 meV per atom above its competing phases of other formulas, which is within the functional's error, so it is taken as level with them, which narrows the chemical potentials' range or fixes them.", "These further numbers aren't settled. The distortion that traps the hole costs 0.15 eV, so that its light would peak at 1.22 eV.", "At a charge of 0 the hole was trapped only in the first supercell, so it may be shallow, and that charge's energy and levels aren't settled.", "These numbers aren't settled, and are only for information. With the Fermi level at the valence-band top, the formation energy came out at 1.12 eV at a charge of 0. A localised carrier's energy is from an orbital of the distorted cell without it, and moves with its band edge from r²SCAN to HSE06. Counted from the valence-band top, the runs put the level (0/−1) at 0.06 eV.", "With the Fermi level less than 0.25 eV below the conduction-band bottom its energy is below zero, so it would form until it had pushed the Fermi level back.", "At a charge of +1, where it isn't stable, the last carriers may be the band's own, which only so small a cell holds near the defect.", "The chemical potentials rest on energies at 0 K in r²SCAN+rVV10, by our DFT code, of the elements, the host and any competing phases, each relaxed within its symmetry and searched for lower magnetic states in small cells. Those phases were picked from lists of known and predicted crystals by earlier calculations and learned potentials' estimates, so one may have been missed. Unmeasured cells that seem to be only the host with a little of the guest weren't counted.", "The formation energy depends only on the difference between the two chemical potentials, and other pairs may give the same."], "on HSE06": ["Our DFT code then relaxed the perfect cell and four of the defect's structures in HSE06, on the same lattice but without dispersion forces. The perfect cell's atoms moved by up to 0.01 Å, which gained 0.00 eV, and the defect's structures were given the same moves beforehand. The valence-band top and the gap of 1.42 eV are HSE06's by our DFT code for the crystal's own cell, whose atoms were relaxed likewise, but on a k-mesh and with its symmetry kept. That hardly changed the gap.", "At each structure's end our DFT code searched for a lower electronic state, with the net spin free. The atoms were held in that search, so it can miss a state that is lower only once they have moved. For the states that count it found none more than 0.03 eV lower.", "With r²SCAN+rVV10, VASP also ran the states that are stable or nearly so in a larger supercell, of 96 atoms whose images lie 14.8 Å apart, but at a charge of 0, a carrier that was held in the first cell didn't stay localised there by our test, which can be too strict. So they all keep the first cell's energies, of which that state's is less sure than usual.", "As the Fermi level rises through the gap, the defect's charge goes from 0 to −1. (0/−1) is shallow: no deeper state of its hole was found, and a hydrogen-like model with a calculated band mass of 0.55 free-electron masses binds it by roughly 0.059 eV. No positive state was found to be stable in the gap (but no starting structure put a second hole into the first one's distortion).", "Counting from the valence-band top, the study from r²SCAN+rVV10's energies, in the same gap, has (0/−1) at 0.06 eV. That study's energy at a charge of 0 isn't plain r²SCAN's, whose self-interaction tends to spread a carrier. The trapped hole's energy is taken from its orbital, as calculated in the same structure without that carrier. Not all of that study's levels are settled.", "At a charge of −1, it has 1 As at 2.64 Å and 3 Sb at 2.76 Å, where Al had 1 As at 2.52 Å and 3 Sb at 2.65 Å.", "The defect's own relaxation in HSE06 gained 0.02 eV at +1, 0.02 eV at 0 and 0.01 eV at −1.", "A shallow level's depth isn't the hybrid's own, since the model takes the mass and permittivity that the study in r²SCAN used."], "on DD-RSH-CAM": ["Our DFT code then relaxed the perfect cell and four of the defect's structures in DD-RSH-CAM, on the same lattice but without dispersion forces. The perfect cell's atoms hardly moved. The valence-band top and the gap of 1.47 eV are DD-RSH-CAM's by our DFT code for the crystal's own cell, whose atoms were relaxed likewise, but on a k-mesh and with its symmetry kept. That hardly changed the gap. DD-RSH-CAM's share of exact exchange falls from 100% at short range to 10% at long range, which is the inverse of the crystal's electronic permittivity, and is half way between at 0.4 Å.", "At each structure's end our DFT code searched for a lower electronic state, with the net spin free. The atoms were held in that search, so it can miss a state that is lower only once they have moved. For the states that count it found none more than 0.03 eV lower.", "With r²SCAN+rVV10, VASP also ran the states that are stable or nearly so in a larger supercell, of 96 atoms whose images lie 14.8 Å apart, but at a charge of 0, a carrier that was held in the first cell didn't stay localised there by our test, which can be too strict. So they all keep the first cell's energies, of which that state's is less sure than usual.", "As the Fermi level rises through the gap, the defect's charge goes from 0 to −1. (0/−1) lies 0.11 eV above the valence-band top and 1.36 eV below the conduction-band bottom. No positive state was found to be stable in the gap (but no starting structure put a second hole into the first one's distortion).", "Counting from the valence-band top, the study from r²SCAN+rVV10's energies, in HSE06's gap of 1.4 eV, has (0/−1) at 0.06 eV. That puts (0/−1) 1.36 eV below HSE06's conduction-band bottom. That study's energy at a charge of 0 isn't plain r²SCAN's, whose self-interaction tends to spread a carrier. The trapped hole's energy is taken from its orbital, as calculated in the same structure without that carrier. Not all of that study's levels are settled.", "At a charge of −1, it has 1 As at 2.65 Å and 3 Sb at 2.78 Å, where Al had 1 As at 2.51 Å and 3 Sb at 2.65 Å. At a charge of 0, with one unpaired electron and 35% of the atoms' spin on one Sb, it has 1 As at 2.62 Å and 3 Sb at 2.76 to 2.94 Å, where Al had 1 As at 2.51 Å and 3 Sb at 2.65 Å.", "The defect's own relaxation in DD-RSH-CAM gained 0.03 eV at +1, 0.07 eV at 0 and 0.01 eV at −1.", "The search can miss holes that are trapped on separate anions, and the hybrid was given a further start for them only where its notes say so, on one choice of atoms. So a state with several holes may lie lower than any here, by some tenths of an eV or more, which would move or add levels on the valence band's side."]}, "run_times": ["HSE06 single point, with a search for lower states, in our DFT code (48 atoms): 87 s on 8 vCPUs (AMD EPYC).", "HSE06 relaxation, with a search for lower states, in our DFT code (48 atoms): 15 s on one H200.", "HSE06 band edges of the host in our DFT code (8 atoms): 7 s on 16 vCPUs (AMD EPYC).", "HSE06 relaxation of the host's own cell in our DFT code (8 atoms): 12 s on 8 vCPUs (Intel Xeon).", "HSE06 band edges of the host in our DFT code (8 atoms): 7 s on 8 vCPUs (AMD EPYC).", "HSE06 relaxation, with a search for lower states, in our DFT code, 4 runs (48 atoms): 175 to 1,118 s each on 8 vCPUs (AMD EPYC, Intel Xeon).", "DD-RSH-CAM single point, with a search for lower states, in our DFT code (48 atoms): 124 s on 8 vCPUs (AMD EPYC).", "DD-RSH-CAM relaxation, with a search for lower states, in our DFT code, 5 runs (48 atoms): 78 to 503 s each on 8 vCPUs (AMD EPYC, Intel Xeon).", "DD-RSH-CAM band edges of the host in our DFT code (8 atoms): 8 s on 16 vCPUs (AMD EPYC).", "DD-RSH-CAM relaxation of the host's own cell in our DFT code (8 atoms): 22 s on 8 vCPUs (Intel Xeon).", "DD-RSH-CAM band edges of the host in our DFT code (8 atoms): 44 s on 8 vCPUs (Intel Xeon).", "HSE06 single point of a reference in our DFT code, 2 runs (1 to 2 atoms): 11 to 17 s each on 8 vCPUs (AMD EPYC).", "r²SCAN+rVV10 single point, with a search for lower states, in our DFT code, 3 runs (48 atoms): 53 to 94 s each on 8 vCPUs (Intel Xeon).", "r²SCAN+rVV10 single point of a reference in our DFT code, 2 runs (1 to 2 atoms): 4 s each on 8 vCPUs (AMD EPYC)."]}